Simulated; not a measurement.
{"formula": "HgCdSeS", "space_group": "R3m", "property": "relaxed structure and formation energy", "method": {"name": "r²SCAN+rVV10", "program": "dft", "known_error": "On compounds with a large volume per atom in our tests, it missed measured formation enthalpies by 0.06 eV per atom and volumes by 1.7% on average. Its competing phases and elements may have used one too. Put on one zero, their energies agreed within 0.13 meV per atom in nine of ten, but about one magnetic run in fifty ended in another state."}, "notes": ["A learned potential took the relaxation's first steps, and DFT finished it. No distortion of lower symmetry was looked for, except any that an order of spins or orbitals brings, so the crystal may be unstable against one.", "The values with spin–orbit coupling rest on a further run, with no atom moved. All the others leave it out.", "The hull is built from a list of measured and predicted phases of these elements, in the same method. Most of those were relaxed by a learned potential and then loosely by DFT, which in a few left the potential's cell as it was.", "Our list of phases has no other structure of this formula, so none was compared.", "Its two gaps alone don't show whether spin–orbit coupling has inverted the bands."], "caution": "Some of these results are doubtful; see the notes after them.", "values": {"formation_energy_eV_per_atom": -0.483, "energy_above_hull_meV_per_atom": 37, "cohesive_energy_eV_per_atom": 2.45, "band_gap_eV": 0.17, "gap_is_direct": true, "least_direct_gap_eV": 0.17, "density_g_per_cm3": 6.53, "volume_Å3_per_atom": 26.96, "magnetic_order": "none", "formation_energy_with_spin_orbit_eV_per_atom": -0.49, "band_gap_with_spin_orbit_eV": 0.09, "least_direct_gap_with_spin_orbit_eV": 0.09, "dimensions_of_bonding": 3, "is_polar": true, "nearest_neighbours_Å": {"Hg–S": 2.55, "Cd–S": 2.56, "Hg–Se": 2.64}, "neighbours": {"Hg": "1 S at 2.55 Å and 3 Se at 2.64 Å [HgSSe₃ tetrahedron]", "Cd": "3 S at 2.56 Å and 1 Se at 2.65 Å [CdS₃Se tetrahedron]", "Se": "3 Hg at 2.64 Å and 1 Cd at 2.65 Å", "S": "1 Hg at 2.55 Å and 3 Cd at 2.56 Å"}, "lowest_mixture_of_other_formulas": [{"formula": "CdS", "space_group": "P6_3mc", "share_of_atoms": 0.5, "formation_energy_eV_per_atom": -0.786, "structure_is_from": "the Materials Project"}, {"formula": "HgSe", "space_group": "P3_221", "share_of_atoms": 0.5, "formation_energy_eV_per_atom": -0.254, "structure_is_from": "the Materials Project"}], "energy_above_that_mixture_meV_per_atom": 37}, "structure": {"cell": {"a": 4.239, "c": 20.782}, "sites": [["Hg", "3a", 0, 0, 0], ["Cd", "3a", 0, 0, 0.4917], ["Se", "3a", 0, 0, 0.6192], ["S", "3a", 0, 0, 0.1227]], "relaxed_in": "r²SCAN+rVV10", "before_relaxation": {"source": "a calculated one from the Alexandria database", "space_group": "R3m", "cell": {"a": 4.308, "c": 21.134}, "sites": [["Hg", "3a", 0, 0, 0], ["Cd", "3a", 0, 0, 0.492], ["Se", "3a", 0, 0, 0.6194], ["S", "3a", 0, 0, 0.1227]]}}, "notes_on_the_results": {"notes": ["With a gap as narrow as this crystal's, r²SCAN+rVV10 can put the wrong valley lowest, as it does in Ge.", "Through its 3 Se and 1 S, Hg shares corners with 6 Hg (Hg–Se–Hg 107°) and 6 Cd. Through its 1 Se and 3 S, Cd shares corners with 6 Hg and 6 Cd (Cd–S–Cd 112°).", "The formation energy is relative to solid Hg, hcp Cd, trigonal Se and orthorhombic S₈.", "The HgSe in the mixture lies 24 meV per atom below its usual form, which is in space group F-43m (COD 9000047).", "No moments survive from a start with parallel spins.", "The band gap is direct, at Γ.", "In r²SCAN+rVV10, a gap as narrow as this crystal's is often half the real one, or less."]}, "run_times": {"relaxation_and_ground_state": ["The learned potential PET-MAD, first guess at the structure, which DFT may not use (4 atoms): 15 s on 4 vCPUs (AMD EPYC).", "r²SCAN+rVV10 single point, 5 runs (4 atoms): from 5 s (108 k-points, light settings) to 7 s (392 k-points) on 4 vCPUs (AMD EPYC), summing to 30 s.", "r²SCAN+rVV10 relaxation (4 atoms, 196 k-points, 6 steps): 12 s on 4 vCPUs (AMD EPYC).", "r²SCAN+rVV10 single point with band energies, 4 runs (4 atoms, 242 k-points): from 5 s (bands at 15 k-points) to 14 s (bands at 150 k-points) on 4 vCPUs (AMD EPYC), summing to 36 s.", "r²SCAN+rVV10+SOC single point with band energies (4 atoms, 108 k-points, bands at 7 k-points): 9 s on 4 vCPUs (AMD EPYC).", "r²SCAN+rVV10+SOC single point with band energies (4 atoms, 108 k-points, with a search for the band edges over many further k-points): 6 s on 16 vCPUs (AMD EPYC).", "Together these used 8.4 vCPU-minutes."]}}